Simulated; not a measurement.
{"formula": "K2Pr2IrO7", "space_group": "R-3c", "property": "electric field gradients and quadrupole couplings", "method": {"name": "r²SCAN", "program": "our DFT code", "known_error": "These runs use our DFT code's usual PAW data, as the ground state did."}, "notes": ["The gradients are for atoms at rest. Vzz is the tensor's principal value of largest size. A coupling is the size of eQVzz/h, for the isotope's tabulated quadrupole moment Q (Stone, IAEA, INDC(NDS)-0833, 2021). A site's number counts its element's sites in the structure's order.", "Spin–orbit coupling is left out, which can move the gradients at and beside Ir. In our tests it moved some heavy elements' by next to nothing, and Bi's in Bi₂Se₃ by over half.", "The gradients are those of the magnetic state, whose order, uneven filling of the orbitals or slight distortion can give a site a gradient or an asymmetry that the structure's symmetry forbids. Where it makes a site's atoms differ, the largest is given. An NQR line leaves out the hyperfine field of that order, which would split it.", "The gradient at Ir depends on how its open d shell is filled, which spin–orbit coupling, left out here, can change. In our tests on four salts of Fe with nearly degenerate d orbitals, the splittings were mostly 1.6 to 3 times too large.", "Any hyperfine field from the 4f moments of Pr is left out.", "The remaining notes are on the crystal's structure and ground state.", "Pr is calculated as trivalent, with its 4f electrons held in the core, so their moment and levels are left out. Its PAW file is pslibrary's, regenerated with an added f projector that was set by agreement with VASP.", "Pr's filled 4f level can really lie above the anions' bands, and narrow the gap greatly.", "With spin–orbit coupling a gap in r²SCAN is usually too narrow, so it needn't be nearer the real one than the gap without.", "The ground state's values with spin–orbit coupling are our DFT code's without it, plus the changes that VASP finds in r²SCAN, since our DFT code can't add it with our PAW files that hold 4f electrons in the core.", "The magnetic orders were compared without spin–orbit coupling, which is strong on Ir, and can change which is lowest.", "r²SCAN can choose the wrong magnetic order, or give one to a crystal that really has none."], "caution": "The crystal's structure or ground state is in some doubt; see the notes after the results.", "structure": {"cell": {"a": 5.691, "c": 38.412}, "sites": [["K", "12c", 0, 0, 0.0869], ["Pr", "12c", 0, 0, 0.191], ["Ir", "6b", 0, 0, 0], ["O", "6a", 0, 0, 0.25], ["O", "36f", 0.0142, 0.4357, 0.1939]], "relaxed_in": "r²SCAN", "starting_structure": "a guess, made by putting other elements into another crystal's structure, and relaxing or resizing it with learned potentials"}, "values": {"sites": {"K": {"Vzz_1e21_V_per_m2": -3.6, "asymmetry": 0.0, "isotope": "39K", "quadrupole_coupling_size_MHz": 5.25, "highest_NQR_line_MHz": 2.62}, "Pr": {"Vzz_1e21_V_per_m2": null}, "Ir": {"Vzz_1e21_V_per_m2": 5.42, "asymmetry": 0.03, "Vzz_axis": "along c", "isotope": "191Ir", "quadrupole_coupling_size_MHz": 107, "highest_NQR_line_MHz": 53.5}, "O1": {"Vzz_1e21_V_per_m2": -3.36, "asymmetry": 0.02, "isotope": "17O", "quadrupole_coupling_size_MHz": 2.08, "highest_NQR_line_MHz": 0.624}, "O2": {"Vzz_1e21_V_per_m2": 6.49, "asymmetry": 0.07, "isotope": "17O", "quadrupole_coupling_size_MHz": 4.02, "highest_NQR_line_MHz": 1.2}}}, "ground_state": {"method": "r²SCAN", "program": "our DFT code", "energy_above_hull_meV_per_atom": 0, "magnetic_order_without_4f_moments": "antiferromagnetic"}, "notes_on_the_results": {"notes": ["In 10²¹ V/m², Vzz comes out as −15.6 (asymmetry 0.02) at Pr. That isn't given as a value, since the 4f electrons are frozen as a round shell, which leaves out their own gradient.", "Among the atoms of Ir, Vzz lies along 2 different directions.", "By Löwdin's projections in our DFT code, Ir's d orbitals hold 6.56 electrons, and dxy + dx²−y² − (dxz + dyz)/2 − dz² is −0.08, with z along the axis of Vzz. These counts move charge from anions to cations, so they compare only between sites with like neighbours, and to about 0.03 electron. A positive imbalance makes Vzz more positive, but uneven p orbitals, which aren't counted, often outweigh it.", "The gradient at Ir is less sure than the known error says.", "The remaining notes are on the crystal's structure and ground state.", "The ground state's band edges weren't searched for again with spin–orbit coupling, so its gap with that may be too wide.", "Without a U, the gap in r²SCAN of a compound with moments on an open d shell can be several times too narrow."]}, "run_times": {"this_property": ["Our DFT code, r²SCAN single point with electric field gradients (48 atoms, 72 k-points, spin-polarised): 61 s on 16 vCPUs (Intel Xeon).", "Our DFT code, r²SCAN single point (48 atoms, 72 k-points, spin-polarised): 67 s on 16 vCPUs (AMD EPYC).", "Together these used 34 vCPU-minutes."]}}